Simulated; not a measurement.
{"subject": "A step of wet etching: the Si–O bond of Si(CH₃)₃–OSiH₃, attacked in water by acetic acid, with 3 further water molecules", "context": "The cluster is a free molecule that stands for one site of a low-k organosilicate, with no lattice to hold it. The etchant is met in etchants and developers with acetic acid. Clusters and etchants are crossed systematically, so this needn't be a workable etch, and one step's rate isn't a film's etch rate.", "cluster_smiles": "C[Si:1](C)(C)[O:2][SiH3]", "etchant_smiles": "[OH:3]C(C)=O", "numbered_atoms": "1 is the centre, 2 leaves it, and 3 or an atom like it attacks. Protons on N, O, S and halogens are free to move, so the names are of the starting forms.", "total_charge": 0, "method": {"search": "A learned potential (OrbMol-v2), with a correction for the solvent that we fitted to DFT, searched at random for the complexes, intermediates and saddles, with protons passing directly or by way of the other molecules. It kept only paths on which the named etchant breaks the named bond, though a water may bind the centre too, and which leave the cluster's other bonds whole. So an attack by another of the molecules, on another bond or on a capping group may be faster. Most of that search ran on a quicker network that we taught to copy the potential, which then refined the lowest. All structures are closed shells, so no path by way of radicals, or of the solid's own electrons and holes, was searched.", "structures_and_vibrations": "B3LYP-D4 in PySCF, in a C-PCM continuum of water with SMD's radii (but at least 2 Å for metals), then converged the lowest candidates, followed each saddle downhill to both its ends by relaxations in short steps, and gave the vibrations, by differences of its forces. Its basis is def2-SVP on H to F, and def2-TZVP on heavier atoms without the main groups' f functions, with diffuse functions on N, chalcogens and halogens. Every structure, vibration and energy here is from DFT or beyond. ", "energies": "Final energies are single points by PySCF, in the def2-TZVPD basis with density fitting, in SMD's continuum of water at 25 °C, with SMD18's radii for Br and I and at least 2 Å for each metal. Elements past Kr have def2's scalar-relativistic core potentials, and there is no other relativity, no spin–orbit coupling and no counterpoise correction. The second continuum is C-PCM, with 1.2 times the van der Waals radii (1.32 Å for H, and at least 2.4 Å for metals) and no surface tensions. The values in a vacuum are on the same structures. There most ions with two or more negative charges don't bind their last electrons, which only the basis holds in. CCSD(T) is a composite estimate of its basis limit in a vacuum, with ωB97M-V's solvation energy added: Hartree–Fock in quadruple zeta, MP2's correlation extrapolated from triple and quadruple zeta (both by PySCF), and Psi4's DLPNO-CCSD(T) less its local MP2 in triple zeta, with its normal cut-offs, but for a tight one on pairs and looser ones on triples. The bases are jun-cc-pV(n+d)Z for H, B to F and Al to Cl, cc-pwCVnZ for the d block, and aug-cc-pwCVnZ less its highest diffuse shell for the heavier p block, with core potentials from Cu on. The d block's outer cores and the heavier p block's d shells are correlated, and other cores are frozen. On 14 small reactions of ours, the local approximation was 0.014 eV (0.6% of their mean size) from canonical CCSD(T) on average, and at most 0.04 eV (3%), and bound every complex a little too weakly.", "charges_and_bond_orders": "Charges, Wiberg's bond orders (both in intrinsic atomic orbitals) and frontier levels are ωB97M-V's in SMD. Atoms are numbered by their lines in that point's own structure, and angles are in degrees.", "free_energies": "A free energy adds to each method's energy the zero-point and thermal terms of a rigid rotor and harmonic oscillator, with Grimme's free-rotor entropy for soft modes, at 1 mol/L. Each state is the lowest arrangement that was found for it, with no symmetry number or entropy of conformers, so values are for one bond. Changes of conformer and of hydrogen bonds, the moves of protons away from an intermediate's centre or within the reactants' and products' complexes, and a metal's uptake of water are all taken to be fast.", "barriers_and_rates": "The barrier is the largest rise in free energy along the path, from the separate reactants, their complex, or any intermediate that is reached before that rise's top. B3LYP-D4, with estimated thermal terms, judges which minima off the path are so reached. But where such a minimum seemed deep enough to raise the barrier, and its way in lay within about 30 kJ/mol of that top, ωB97M-V at 25 °C settles it for all methods. Every method's barrier is along the path that is lowest by ωB97M-V, which needn't be its own lowest. Rates are Eyring's, with no tunnelling or recrossing. The continuum is that of pure water at 25 °C at every temperature, which is a rough stand-in for a hot or concentrated bath, and its own entropy is counted in the energy. Bringing molecules together costs a gas's entropy here, so a barrier from the separate reactants probably grows too fast with temperature, by roughly 15 kJ/mol in 100 K, and these rates give no reliable activation energy."}, "known_errors": "These calculations missed their check against measurements, in every method. On 31 measured rates of molecules in water, ωB97M-V's barriers are 13 kJ/mol (17%) off on average, which is over a hundredfold in rate. It orders 49 of 53 clearly different pairs of molecules' rates rightly, but its differences are about as far off as the measured ones are large. Against 19 etch rates of Si, Ge and their compounds, each taken as one site's barrier, it's 27 kJ/mol (30%) off, and orders only 16 of 21 clear pairs rightly, so it doesn't predict selectivities. Its 22 activation energies are 30 kJ/mol (51%) too low on average. No molecule tested an oxidation, fluoride's attack on Si, or any bond of Si or Ge but Si–O, and nothing tested HfO₂, ZrO₂, a low-k film or any III–V compound but AlN. For Si–O bonds, ωB97M-V's barriers are 13 kJ/mol (19%) too high on average for four methylsiloxanes with H₃O⁺ and OH⁻, but 30 (30%) too low against six etch rates of silica. In our own tests, three new searches in place of the one, with an earlier and less thorough way of following them up, moved 102 barriers by 4 kJ/mol (6%) on average, 13 of them by over 10, and by at most 26. Converging and vibrating the structures again in a triple-zeta basis on every atom moved 21 smaller cases' barriers by 1.2 kJ/mol (1.4%) on average, and by at most 4. The forces leave out the grid's response. Adding it, on a finer grid, moved 34 structures' free energies by 0.3 kJ/mol on average (0.4% of a typical barrier), and by at most 3.", "separate_reactants": {"about": "The zero of every level is the cluster alone at 1 mol/L, and the etchant together with its waters at 1 mol/L, each in the continuum.", "cluster": {"centre": "Si2", "centre's_charge": 1.59, "centre's_neighbours": [{"atoms": "Si2–O5", "group": "O(Si), which leaves", "length_ang": 1.673, "bond_order": 0.7, "charge": -1.01, "hydrogen_bonds_accepted": 0}, {"atoms": "Si2–C1", "group": "CH₃", "length_ang": 1.865, "bond_order": 0.82, "charge": -0.92, "angle_from_the_leaving_atom": 108}, {"atoms": "Si2–C3", "group": "CH₃", "length_ang": 1.862, "bond_order": 0.84, "charge": -0.91, "angle_from_the_leaving_atom": 107}, {"atoms": "Si2–C4", "group": "CH₃", "length_ang": 1.865, "bond_order": 0.82, "charge": -0.92, "angle_from_the_leaving_atom": 108}], "highest_filled_eV": -10.222, "lowest_empty_eV": 1.002}, "etchant_with_its_waters": {"molecules": "C₂H₄O₂ + 3 H₂O", "highest_filled_eV": -10.681}}, "mechanism": "associative: the centre takes a new group, and the bond breaks afterwards", "lowest_path_found": [{"point": "the reactants' complex", "molecules": "Si₂C₃H₁₂O + C₂H₄O₂ + 3 H₂O", "free_energy_at_25_C_kJ_per_mol": {"ωB97M-V": 25.5, "PBE0-D3(BJ)": 24.2, "r²SCAN-D4": 25.1, "LC-ωPBE-D3(BJ)": 25.2, "ωB97M-V in C-PCM": 34.1}, "energy_without_thermal_terms_by_ωB97M-V_kJ_per_mol": -33.2, "centre": "Si2", "centre's_charge": 1.57, "centre's_neighbours": [{"atoms": "Si2–O5", "group": "O(Si), which leaves", "length_ang": 1.687, "bond_order": 0.68, "charge": -0.99, "hydrogen_bonds_accepted": 1}, {"atoms": "Si2–C1", "group": "CH₃", "length_ang": 1.86, "bond_order": 0.85, "charge": -0.9, "angle_from_the_leaving_atom": 106}, {"atoms": "Si2–C3", "group": "CH₃", "length_ang": 1.863, "bond_order": 0.84, "charge": -0.9, "angle_from_the_leaving_atom": 108}, {"atoms": "Si2–C4", "group": "CH₃", "length_ang": 1.863, "bond_order": 0.83, "charge": -0.91, "angle_from_the_leaving_atom": 107}]}, {"point": "saddle 1", "what": "Between the two ends of its descents, Si2–O10 forms.", "unstable_mode_per_cm": "51i", "that_mode_mostly_changes": ["Si2–O10"], "free_energy_at_25_C_kJ_per_mol": {"ωB97M-V": 115.3, "PBE0-D3(BJ)": 118.9, "r²SCAN-D4": 113.3, "LC-ωPBE-D3(BJ)": 118.6, "ωB97M-V in C-PCM": 133.8}, "energy_without_thermal_terms_by_ωB97M-V_kJ_per_mol": 53.4, "centre": "Si2", "centre's_charge": 1.49, "centre's_neighbours": [{"atoms": "Si2–O5", "group": "O(Si), which leaves", "length_ang": 1.835, "bond_order": 0.47, "charge": -0.99, "hydrogen_bonds_accepted": 1}, {"atoms": "Si2–C1", "group": "CH₃", "length_ang": 1.885, "bond_order": 0.84, "charge": -0.86, "angle_from_the_leaving_atom": 91}, {"atoms": "Si2–C3", "group": "CH₃", "length_ang": 1.875, "bond_order": 0.85, "charge": -0.89, "angle_from_the_leaving_atom": 99}, {"atoms": "Si2–C4", "group": "CH₃", "length_ang": 1.886, "bond_order": 0.84, "charge": -0.87, "angle_from_the_leaving_atom": 92}, {"atoms": "Si2–O10", "group": "O(C)", "length_ang": 2.183, "bond_order": 0.26, "charge": -0.66, "hydrogen_bonds_accepted": 0, "angle_from_the_leaving_atom": 173}]}, {"point": "intermediate 1", "what": "an adduct", "molecules": "Si₂C₅H₁₅O₃⁻ + H₃O⁺ + 2 H₂O", "free_energy_at_25_C_kJ_per_mol": {"ωB97M-V": 111.4, "PBE0-D3(BJ)": 115.3, "r²SCAN-D4": 109.4, "LC-ωPBE-D3(BJ)": 114.2, "ωB97M-V in C-PCM": 126.7}, "energy_without_thermal_terms_by_ωB97M-V_kJ_per_mol": 50.9, "centre": "Si2", "centre's_charge": 1.48, "centre's_neighbours": [{"atoms": "Si2–O5", "group": "O(Si), which leaves", "length_ang": 1.9, "bond_order": 0.42, "charge": -0.98, "hydrogen_bonds_accepted": 1}, {"atoms": "Si2–C1", "group": "CH₃", "length_ang": 1.878, "bond_order": 0.84, "charge": -0.89, "angle_from_the_leaving_atom": 96}, {"atoms": "Si2–C3", "group": "CH₃", "length_ang": 1.889, "bond_order": 0.84, "charge": -0.86, "angle_from_the_leaving_atom": 88}, {"atoms": "Si2–C4", "group": "CH₃", "length_ang": 1.89, "bond_order": 0.84, "charge": -0.86, "angle_from_the_leaving_atom": 89}, {"atoms": "Si2–O7", "group": "O(C)", "length_ang": 2.032, "bond_order": 0.34, "charge": -0.66, "hydrogen_bonds_accepted": 0, "angle_from_the_leaving_atom": 174}], "imaginary_modes_counted_as_real_per_cm": ["82i", "30i"]}, {"point": "saddle 2", "what": "Between the two ends of its descents, Si2–O5 breaks and H35 moves from O13 to O5.", "unstable_mode_per_cm": "208i", "that_mode_mostly_changes": ["O5–H35", "O13–H35"], "free_energy_at_25_C_kJ_per_mol": {"ωB97M-V": 105.8, "PBE0-D3(BJ)": 109.6, "r²SCAN-D4": 103.4, "LC-ωPBE-D3(BJ)": 108.1, "ωB97M-V in C-PCM": 119.3}, "energy_without_thermal_terms_by_ωB97M-V_kJ_per_mol": 49.7, "note": "By ωB97M-V, with the thermal terms, it lies under a neighbouring minimum, and so is no barrier from that side.", "centre": "Si2", "centre's_charge": 1.48, "centre's_neighbours": [{"atoms": "Si2–O5", "group": "O(Si), which leaves", "length_ang": 1.969, "bond_order": 0.37, "charge": -0.96, "hydrogen_bonds_accepted": 1}, {"atoms": "Si2–C1", "group": "CH₃", "length_ang": 1.877, "bond_order": 0.84, "charge": -0.88, "angle_from_the_leaving_atom": 94}, {"atoms": "Si2–C3", "group": "CH₃", "length_ang": 1.889, "bond_order": 0.84, "charge": -0.86, "angle_from_the_leaving_atom": 87}, {"atoms": "Si2–C4", "group": "CH₃", "length_ang": 1.889, "bond_order": 0.84, "charge": -0.87, "angle_from_the_leaving_atom": 88}, {"atoms": "Si2–O7", "group": "O(C)", "length_ang": 1.964, "bond_order": 0.38, "charge": -0.66, "hydrogen_bonds_accepted": 0, "angle_from_the_leaving_atom": 174}], "other_changing_bonds": [{"atoms": "O5–H35", "length_ang": 1.333, "bond_order": 0.31}, {"atoms": "O13–H35", "length_ang": 1.113, "bond_order": 0.53}], "other_imaginary_modes_counted_as_real_per_cm": ["30i"]}, {"point": "the products' complex", "molecules": "SiC₅H₁₂O₂ + SiH₄O + 3 H₂O", "free_energy_at_25_C_kJ_per_mol": {"ωB97M-V": 46.7, "PBE0-D3(BJ)": 47.2, "r²SCAN-D4": 48.5, "LC-ωPBE-D3(BJ)": 48.3, "ωB97M-V in C-PCM": 57.7}, "energy_without_thermal_terms_by_ωB97M-V_kJ_per_mol": -9.0, "centre": "Si2", "centre's_charge": 1.56, "centre's_neighbours": [{"atoms": "Si2–O5", "group": "OH(Si), which leaves", "length_ang": 4.789, "bond_order": 0, "charge": -0.91, "hydrogen_bonds_accepted": 1}, {"atoms": "Si2–C1", "group": "CH₃", "length_ang": 1.858, "bond_order": 0.86, "charge": -0.91}, {"atoms": "Si2–C3", "group": "CH₃", "length_ang": 1.856, "bond_order": 0.86, "charge": -0.9}, {"atoms": "Si2–C4", "group": "CH₃", "length_ang": 1.857, "bond_order": 0.86, "charge": -0.9}, {"atoms": "Si2–O10", "group": "O(C)", "length_ang": 1.738, "bond_order": 0.6, "charge": -0.66, "hydrogen_bonds_accepted": 1}], "imaginary_modes_counted_as_real_per_cm": ["12i"]}], "barrier": {"at_25_C_kJ_per_mol": {"ωB97M-V": 115.3, "PBE0-D3(BJ)": 118.9, "r²SCAN-D4": 113.3, "LC-ωPBE-D3(BJ)": 118.6, "ωB97M-V in C-PCM": 133.8}, "range_over_the_methods_kJ_per_mol": 20.5, "that_range_as_percent_of_ωB97M-V's_barrier": 18, "by_ωB97M-V_it_runs": "from the separate reactants to saddle 1", "its_parts_by_ωB97M-V_kJ_per_mol": {"energy_in_a_vacuum": 89.9, "the_continuum": -36.5, "zero_point_energy": 7.0, "thermal_enthalpy": -1.3, "minus_T_times_entropy": 56.2}, "the_same_rise_by_the_structures'_B3LYP-D4_kJ_per_mol": 122.6}, "rates": [{"celsius": 25, "barrier_by_ωB97M-V_kJ_per_mol": 115.3, "log10_of_the_rate_per_second_with_1_mol_per_L_of_etchant": {"ωB97M-V": -7.4, "PBE0-D3(BJ)": -8.0, "r²SCAN-D4": -7.1, "LC-ωPBE-D3(BJ)": -8.0, "ωB97M-V in C-PCM": -10.6}, "log10_of_the_dilute_rate_constant_from_the_separate_reactants_by_ωB97M-V_L_per_mol_s": -7.4}, {"celsius": 80, "barrier_by_ωB97M-V_kJ_per_mol": 126.1, "log10_of_the_rate_per_second_with_1_mol_per_L_of_etchant": {"ωB97M-V": -5.8, "PBE0-D3(BJ)": -6.3, "r²SCAN-D4": -5.5, "LC-ωPBE-D3(BJ)": -6.3, "ωB97M-V in C-PCM": -8.5}}], "another_path": {"mechanism": "direct: no adduct of the new group was found to lie on the path", "points": ["the reactants' complex", {"point": "saddle 3", "what": "Between the two ends of its descents, Si2–O10 forms, Si2–O5 breaks, H26 moves from O7 to O13, H31 moves from O11 to O5, H33 moves from O12 to O11 and H34 moves from O13 to O12.", "unstable_mode_per_cm": "94i", "that_mode_mostly_changes": ["Si2–O10", "O5–H31"], "free_energy_at_25_C_kJ_per_mol": {"ωB97M-V": 117.8, "PBE0-D3(BJ)": 118.7, "r²SCAN-D4": 113.9, "LC-ωPBE-D3(BJ)": 119.3, "ωB97M-V in C-PCM": 134.8}, "energy_without_thermal_terms_by_ωB97M-V_kJ_per_mol": 59.0, "centre": "Si2", "centre's_charge": 1.5, "centre's_neighbours": [{"atoms": "Si2–O5", "group": "O(Si), which leaves", "length_ang": 1.856, "bond_order": 0.46, "charge": -0.97, "hydrogen_bonds_accepted": 1}, {"atoms": "Si2–C1", "group": "CH₃", "length_ang": 1.877, "bond_order": 0.85, "charge": -0.88, "angle_from_the_leaving_atom": 93}, {"atoms": "Si2–C3", "group": "CH₃", "length_ang": 1.878, "bond_order": 0.84, "charge": -0.87, "angle_from_the_leaving_atom": 92}, {"atoms": "Si2–C4", "group": "CH₃", "length_ang": 1.878, "bond_order": 0.85, "charge": -0.88, "angle_from_the_leaving_atom": 95}, {"atoms": "Si2–O10", "group": "O(C)", "length_ang": 2.199, "bond_order": 0.26, "charge": -0.67, "hydrogen_bonds_accepted": 0, "angle_from_the_leaving_atom": 179}], "other_changing_bonds": [{"atoms": "O5–H31", "length_ang": 1.409, "bond_order": 0.25}, {"atoms": "O11–H31", "length_ang": 1.07, "bond_order": 0.58}, {"atoms": "O11–H33", "length_ang": 1.061, "bond_order": 0.59}, {"atoms": "O12–H33", "length_ang": 1.431, "bond_order": 0.25}], "other_imaginary_modes_counted_as_real_per_cm": ["37i"]}, "the products' complex"], "barrier_at_25_C_kJ_per_mol": {"ωB97M-V": 117.8, "PBE0-D3(BJ)": 118.7, "r²SCAN-D4": 113.9, "LC-ωPBE-D3(BJ)": 119.3, "ωB97M-V in C-PCM": 134.8}}, "net_reaction": {"about": "That bond's reaction with the neutral reagent, between separate molecules in the continuum with no explicit water, each at 1 mol/L but for water, which is pure. Against eight measured equilibria, ωB97M-V's net reactions are 28 kJ/mol (109%) too favourable for the four in which HF replaces a borate's OH, and 6 (47%) off on average for the rest.", "smiles": "CC(=O)O + C[Si](C)(C)O[SiH3] >> CC(=O)O[Si](C)(C)C + O[SiH3]", "free_energy_at_25_C_kJ_per_mol": {"ωB97M-V": 18.7, "PBE0-D3(BJ)": 20.6, "r²SCAN-D4": 20.1, "LC-ωPBE-D3(BJ)": 20.8, "CCSD(T)": 19.9, "ωB97M-V in C-PCM": 20.9}, "energy_without_thermal_terms_by_ωB97M-V_kJ_per_mol": 18.2}, "starts_in_the_search": 8518, "series": ["Si–OSiH₃, with OH or CH₃ on the centre, in which what changes is the number of CH₃ groups on the centre", "Si–OSiH₃, with F or CH₃ on the centre, in which what changes is the number of CH₃ groups on the centre", "Si–OSiH₃, with OSiH₃ or CH₃ on the centre, in which what changes is the number of CH₃ groups on the centre", "Si(CH₃)₂R–OSiH₃, in which what changes is the group R on the centre", "Si(CH₃)₃–OSiH₃ with each etchant"], "structures_ang": {"the separate cluster": ["C 0.764 1.252 1.228", "Si 0.421 -0.185 0.090", "C 1.201 -1.754 0.718", "C 0.972 0.202 -1.650", "O -1.230 -0.450 0.065", "Si -2.669 0.259 -0.264", "H 1.847 1.455 1.278", "H 0.409 1.042 2.251", "H 0.264 2.168 0.873", "H 2.298 -1.651 0.758", "H 0.963 -2.605 0.058", "H 0.844 -1.995 1.733", "H 0.472 1.108 -2.032", "H 0.740 -0.631 -2.334", "H 2.061 0.376 -1.682", "H -2.909 1.408 0.646", "H -3.740 -0.747 -0.069", "H -2.708 0.747 -1.667"], "the reactants' complex": ["C 0.646 -2.087 -0.513", "Si 0.328 -1.420 1.194", "C 1.774 -0.437 1.836", "C -0.139 -2.775 2.384", "O -1.000 -0.389 1.060", "Si -1.702 0.827 1.929", "O -0.423 2.337 -0.922", "C 0.886 2.211 -0.873", "C 1.541 3.100 0.145", "O 1.518 1.439 -1.596", "O -1.699 0.876 -2.631", "O -2.730 -1.103 -1.033", "O 0.652 0.018 -3.792", "H -0.210 -2.677 -0.878", "H 0.834 -1.270 -1.227", "H 1.531 -2.745 -0.503", "H 2.050 0.374 1.145", "H 1.551 0.009 2.820", "H 2.650 -1.096 1.957", "H -0.372 -2.364 3.380", "H -1.023 -3.328 2.026", "H 0.691 -3.493 2.499", "H -0.708 1.869 2.275", "H -2.785 1.406 1.103", "H -2.279 0.282 3.183", "H -0.875 1.727 -1.612", "H 1.109 2.899 1.137", "H 1.326 4.152 -0.101", "H 2.624 2.933 0.164", "H -0.983 0.477 -3.179", "H -2.094 0.125 -2.123", "H -2.128 -0.935 -0.276", "H -2.491 -1.988 -1.347", "H 0.905 0.509 -4.589", "H 1.024 0.537 -3.040"], "saddle 1": ["C -1.398 -1.075 -0.836", "Si 0.074 -0.890 0.328", "C 0.551 -2.459 1.237", "C 0.937 0.651 0.990", "O 1.238 -1.020 -1.085", "Si 2.172 -2.202 -1.723", "O -2.204 1.415 1.024", "C -2.192 0.502 1.894", "C -3.207 0.560 3.021", "O -1.405 -0.499 1.885", "O -1.145 2.326 -1.278", "O 2.967 2.551 -1.437", "O 0.925 1.203 -2.291", "H -1.236 -2.002 -1.412", "H -1.441 -0.254 -1.566", "H -2.371 -1.145 -0.334", "H 1.622 -2.437 1.497", "H 0.383 -3.344 0.601", "H -0.021 -2.597 2.164", "H 0.624 1.572 0.480", "H 0.753 0.785 2.065", "H 2.022 0.542 0.831", "H 1.380 -3.421 -2.039", "H 2.776 -1.690 -2.980", "H 3.266 -2.596 -0.797", "H 2.988 2.433 -0.472", "H -2.812 0.099 3.937", "H -4.096 -0.014 2.711", "H -3.521 1.594 3.220", "H -1.894 2.316 -1.894", "H 0.073 1.633 -1.894", "H -1.487 1.908 -0.439", "H 2.904 3.510 -1.571", "H 1.714 1.770 -1.986", "H 1.058 0.273 -1.852"], "intermediate 1": ["C -1.131 2.417 0.904", "Si -0.493 0.840 0.108", "C -0.274 0.942 -1.765", "C -0.251 -0.604 1.305", "O 1.351 1.259 0.292", "Si 2.192 2.382 1.130", "O -2.404 0.214 -0.185", "C -2.717 -0.901 -0.733", "C -4.202 -1.182 -0.845", "O -1.888 -1.738 -1.162", "O 0.740 -2.343 -1.541", "O 3.526 -1.874 1.513", "O 2.553 -0.743 -0.620", "H -0.721 3.302 0.390", "H -2.227 2.488 0.875", "H -0.819 2.476 1.960", "H 0.457 0.211 -2.140", "H 0.134 1.941 -1.992", "H -1.207 0.813 -2.330", "H -1.197 -1.056 1.634", "H 0.376 -1.399 0.878", "H 0.279 -0.222 2.192", "H 1.839 2.381 2.575", "H 1.958 3.755 0.607", "H 3.642 2.074 1.004", "H -0.190 -2.037 -1.371", "H -4.688 -0.371 -1.410", "H -4.648 -1.189 0.162", "H -4.393 -2.143 -1.338", "H 1.837 -1.365 -1.011", "H 0.802 -2.443 -2.503", "H 3.945 -2.734 1.352", "H 2.801 -2.063 2.131", "H 2.945 -1.215 0.188", "H 2.072 0.126 -0.253"], "saddle 2": ["C -1.213 2.160 1.192", "Si -0.567 0.697 0.210", "C -0.252 1.032 -1.623", "C -0.262 -0.853 1.246", "O 1.324 1.161 0.502", "Si 2.091 2.532 0.963", "O -2.392 0.090 -0.192", "C -2.668 -0.957 -0.888", "C -4.142 -1.220 -1.102", "O -1.809 -1.722 -1.376", "O 0.874 -2.218 -1.744", "O 3.359 -2.119 1.574", "O 2.596 -0.678 -0.490", "H -0.813 2.144 2.219", "H -0.902 3.113 0.732", "H -2.310 2.164 1.256", "H 0.521 0.370 -2.036", "H 0.130 2.062 -1.714", "H -1.152 0.943 -2.248", "H -1.202 -1.341 1.542", "H 0.355 -1.599 0.729", "H 0.281 -0.562 2.160", "H 1.827 2.857 2.389", "H 1.676 3.702 0.144", "H 3.555 2.334 0.791", "H -0.068 -1.964 -1.577", "H -4.580 -0.380 -1.665", "H -4.656 -1.263 -0.130", "H -4.305 -2.155 -1.653", "H 1.940 -1.258 -1.001", "H 0.979 -2.178 -2.707", "H 2.661 -2.051 2.246", "H 4.160 -1.788 2.012", "H 2.923 -1.233 0.285", "H 2.039 0.177 -0.045"], "the products' complex": ["C -1.736 -2.338 -2.092", "Si -0.356 -1.585 -1.103", "C 0.366 -0.092 -1.936", "C 0.952 -2.814 -0.621", "O 1.382 1.898 1.686", "Si 2.105 0.462 2.077", "O -1.740 -2.791 1.312", "C -1.639 -1.573 1.329", "C -2.153 -0.697 2.432", "O -1.050 -0.900 0.336", "O -1.046 1.948 0.649", "O -0.272 3.477 -1.509", "O 2.283 3.378 -0.484", "H -1.346 -2.679 -3.066", "H -2.181 -3.205 -1.580", "H -2.530 -1.598 -2.284", "H -0.418 0.632 -2.206", "H 1.099 0.414 -1.290", "H 0.880 -0.399 -2.862", "H 1.511 -3.113 -1.524", "H 1.668 -2.371 0.088", "H 0.520 -3.719 -0.169", "H 2.573 -0.253 0.864", "H 1.172 -0.420 2.821", "H 3.274 0.791 2.925", "H -1.154 1.010 0.401", "H -1.331 -0.080 2.825", "H -2.912 -0.011 2.026", "H -2.588 -1.305 3.234", "H -0.861 2.437 -0.190", "H 0.440 1.898 1.333", "H -0.283 2.980 -2.341", "H 0.677 3.489 -1.231", "H 2.634 4.234 -0.193", "H 2.062 2.894 0.345"], "saddle 3": ["C -1.631 -0.067 0.439", "Si -0.243 -0.433 -0.770", "C 1.531 0.106 -0.472", "C -0.727 -1.066 -2.470", "O 0.073 -2.121 -0.065", "Si 0.689 -3.490 -0.746", "O -0.256 2.925 0.118", "C -0.555 2.708 -1.086", "C -0.886 3.885 -1.987", "O -0.607 1.559 -1.628", "O -0.130 -2.247 2.401", "O 1.201 -0.399 3.412", "O 0.875 2.013 2.356", "H -1.225 0.279 1.402", "H -2.315 0.707 0.065", "H -2.211 -0.983 0.632", "H 1.771 -0.001 0.598", "H 2.203 -0.577 -1.018", "H 1.757 1.134 -0.780", "H 0.132 -1.558 -2.959", "H -1.523 -1.823 -2.372", "H -1.083 -0.276 -3.143", "H 1.852 -3.182 -1.617", "H -0.331 -4.199 -1.559", "H 1.128 -4.384 0.354", "H 0.438 2.222 1.488", "H -1.896 3.755 -2.408", "H -0.835 4.839 -1.445", "H -0.181 3.907 -2.833", "H -1.062 -2.126 2.652", "H -0.064 -2.183 1.335", "H 2.148 -0.589 3.318", "H 0.427 -1.448 2.822", "H 1.058 0.490 2.973", "H 0.477 2.624 2.994"]}, "run_times": ["search by a learned potential (OrbMol-v2) plus a model of solvation (35 atoms): 1,082 s on 32 vCPUs (AMD EPYC).", "convergence of saddles, with the descents to their ends, by B3LYP-D4 in C-PCM water, in PySCF, 3 runs (35 atoms): 773 to 1,619 s each on 16 vCPUs (AMD EPYC, Intel Xeon).", "relaxation of the lowest candidates by B3LYP-D4 in C-PCM water, in PySCF, 4 runs (35 atoms): 163 to 733 s each on 16 vCPUs (AMD EPYC, Intel Xeon).", "vibrations by B3LYP-D4 in C-PCM water, in PySCF, 6 runs (35 atoms): 929 to 1,145 s each on 32 vCPUs (AMD EPYC, Intel Xeon).", "search by a learned potential (OrbMol-v2) plus a model of solvation, 3 runs (17 to 20 atoms): 64 to 685 s each on 16 vCPUs (AMD EPYC).", "relaxation of the lowest candidates by B3LYP-D4 in C-PCM water, in PySCF, 5 runs (6 to 20 atoms): 17 to 288 s each on 4 vCPUs (AMD EPYC).", "vibrations by B3LYP-D4 in C-PCM water, in PySCF, 3 runs (17 to 20 atoms): 131 to 333 s each on 16 vCPUs (AMD EPYC).", "search by a learned potential (OrbMol-v2) plus a model of solvation, 2 runs (6 to 8 atoms): 18 to 22 s each on 4 vCPUs (AMD EPYC).", "vibrations by B3LYP-D4 in C-PCM water, in PySCF, 2 runs (6 to 8 atoms): 21 to 50 s each on 4 vCPUs (AMD EPYC).", "def2-TZVPD single points in PySCF, in four functionals in SMD water, and in ωB97M-V also in C-PCM and a vacuum, 6 runs (35 atoms): 948 to 1,096 s each on 8 vCPUs (AMD EPYC, Intel Xeon).", "def2-TZVPD single points in PySCF, in four functionals in SMD water, and in ωB97M-V also in C-PCM and a vacuum, 5 runs (6 to 20 atoms): 39 to 563 s each on 4 vCPUs (AMD EPYC)."]}